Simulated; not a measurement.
{"formula": "Ra2YCr3O8", "space_group": "P4/mmm", "property": "optical response and colour of a metal", "method": {"name": "r²SCAN+U (U = 1 eV on Cr)", "program": "dft", "known_error": "In our tests on 21 metals, its reflectance near 633 nm missed the measured one by 4 percentage points in the median, but by 19 to 28 in copper, TiN and AuAl₂, and in an earlier test by 38 in VN."}, "notes": ["The spectrum is that of independent particles, without local fields or spin–orbit coupling. The free electrons' damping isn't calculated, but taken as 0.1 eV. The transitions between bands are smeared by 0.1 eV, and their lifetimes, which would smooth peaks and dips, are left out.", "A reflectance is a flat surface's at normal incidence, and the colour is that of its mirror reflection in daylight. They and ε are means over polarisations. The film is free-standing and has that mean ε, and the sunlight is AM1.5G. The sphere is far smaller than the wavelength, and a value for a range is a mean over photon energy. The dip is the lowest clear local minimum from 390 to 750 nm, and its place is only rough.", "These are the figures of the magnetic order that is given, and can change much with that order. The plasma energy and colour can be far off if the moments are false.", "The lowest plasmon is taken as the first energy at which ε₁ rises through zero with an ε₂ under 2, or under 5 if that zero is sharp. The strongest peak of energy loss can lie far higher.", "The remaining notes are on the crystal's structure and ground state.", "Nearly all the compounds of Ra from which the hull is built are copies of like elements' compounds, so a missing competing phase is likelier than usual.", "r²SCAN+U can choose the wrong magnetic order, or give one to a crystal that really has none."], "caution": "The crystal's structure or ground state is in some doubt; see the notes after the results.", "structure": {"cell": {"a": 3.959, "c": 11.635}, "sites": [["Ra", "2g", 0, 0, 0.3322], ["Y", "1a", 0, 0, 0], ["Cr", "1d", 0.5, 0.5, 0.5], ["Cr", "2h", 0.5, 0.5, 0.1574], ["O", "2e", 0, 0.5, 0.5], ["O", "2h", 0.5, 0.5, 0.3187], ["O", "4i", 0, 0.5, 0.12]], "relaxed_in": "r²SCAN+U (U = 1 eV on Cr)", "starting_structure": "a guess, made by putting other elements into another crystal's structure, with its cell estimated from like compounds, by learned potentials and a fit to DFT's volumes"}, "values": {"unscreened_plasma_energy_of_free_electrons_eV": 1.12, "least_unscreened_plasma_energy_over_polarisations_eV": 0.52, "polarisation_of_plasmon_and_onset": "across c", "lowest_plasmon_eV": 0.53, "interband_onset_eV": 1.16, "width_of_clear_window_above_plasmon_eV": 0.63, "reflectance_percent": {"450 nm": 19, "550 nm": 19, "633 nm": 17, "650 nm": 17}, "permittivity_at_633_nm": {"ε1": 5.6, "ε2": 0.93}, "dip_in_reflectance": {"wavelength_nm": 410, "reflectance_percent": 14}, "interband_ε2": {"0.5 eV": 0.05, "0.75 eV": 0.13, "1 eV": 0.22, "1.25 eV": 1.1, "1.5 eV": 1.5, "2 eV": 0.96, "3 eV": 1.6, "5 eV": 3.7}, "colour_CIELAB": {"L*": 50, "a*": -2, "b*": 1, "C*": 2}, "sunlight_absorbed_by_an_opaque_piece_percent": 83, "daylight_through_a_10_nm_film_percent": 79, "width_of_hyperbolic_range_eV": 0.16, "absorption_of_a_small_sphere_in_water_um2_per_um3": {"400 to 700 nm": 5.9, "700 to 1350 nm": 2.0}, "mean_interband_ε2_from_800_to_2500_nm": 0.59}, "ground_state": {"method": "r²SCAN+U", "program": "dft", "energy_above_hull_meV_per_atom": 94, "magnetic_order": "ferrimagnetic"}, "notes_on_the_results": {"notes": ["The free electrons' plasma energy is 1.12 eV (1.3 across c and 0.5 along c). The plasmon is given for light polarised across c, where the crystal conducts best. With the transitions between bands, the lowest plasmon lies at 0.53 eV, where that polarisation's ε₁ rises through zero and ε₂, with the free electrons' part, is 1.2. By axis, the lowest plasmons are: 0.53 eV across c and none under 8 eV (a zero at 0.19 eV is too damped) along c.", "Up to 8 eV, the mean ε₂ of the transitions between bands has local peaks of 1.5 at 1.6 eV, 2.6 at 2.8 eV and 4.4 at 6.0 eV. For light polarised across c, the ε₂ of the transitions between bands first reaches 1 at 1.16 eV. It stays under 1 from the plasmon up to 1.16 eV, which is a clear window of 0.63 eV.", "At 633 nm, depending on the polarisation, it reflects 18% across c and 14% along c, a contrast of 4 points.", "Between 0.5 and 5 eV, a small sphere of it in water absorbs with its most prominent peak at 2.84 eV, where its cross-section for each volume is 11 μm² per μm³ and ε is 4.1 + 3.2i for the polarisation that absorbs most. By 5 eV that cross-section has risen further, to 19. The sphere's plasmon needs ε₁ near −3.5 and a small ε₂.", "From 0.3 eV, the lowest energy that is looked at, to 0.46 eV the crystal is hyperbolic: ε₁ is negative for one polarisation and positive for another, and in both larger in size than ε₂. The loss matters least at 0.31 eV, where ε is −11 + 5.3i across c and 3.5 + 0.83i along c. Its upper end is set by the negative ε₁, and just beyond it ε is −1.6 + 1.7i across c.", "The remaining notes are on the crystal's structure and ground state.", "The crystal comes out as a metal with its U, which suits insulators: a U favours moments, and an order of charges or orbitals that would open a gap can be missed."]}, "run_times": {"this_property": ["r²SCAN+U single point with independent-particle optics (14 atoms, 600 k-points, 88 empty bands, k·p interpolation between the k-points, spin-polarised): 37 min on 16 vCPUs (Intel Xeon)."]}}